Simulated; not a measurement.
{"formula": "Cu2CoGeSe4", "space_group": "I-42m", "property": "effective masses", "method": {"name": "r²SCAN without spin–orbit coupling or phonons, as the bare bands' conductivity masses, averaged over each edge's carriers at 300 K", "program": "The DFT code and BoltzTraP2 26.3.1", "known_error": "We have no test on magnets, whose masses depend strongly on the functional."}, "notes": ["A carrier's mass is the harmonic mean over directions.", "The distance to the next band is the least at one k-point, among the states within 0.1 eV of the edge.", "The masses are averaged over magnetic domains.", "The moments are held in their order, which a real crystal may have lost at 300 K. Another order, even of nearly the same energy, can halve or double a heavy mass.", "The remaining notes are on the crystal's structure and ground state.", "r²SCAN can choose the wrong magnetic order, or give one to a crystal that really has none."], "caution": "Some of these results are doubtful; see the notes after them.", "structure": {"cell": {"a": 5.549, "c": 11.094}, "sites": [["Cu", "4d", 0, 0.5, 0.25], ["Co", "2a", 0, 0, 0], ["Ge", "2b", 0, 0, 0.5], ["Se", "8i", 0.2497, 0.2497, 0.1275]], "relaxed_in": "r²SCAN", "starting_structure": "a calculated one from the Alexandria database"}, "values": {"electron_mass_mₑ": 1.7, "electron_masses_by_direction_mₑ": {"in the ab plane": 1.2, "along c": 8.8}, "electron_density_of_states_mass_mₑ": 3.9, "effective_density_of_conduction_states_at_300_K_per_cm3": 2e+20, "distance_to_the_next_conduction_band_of_its_spin_eV": 0.2, "hole_mass_mₑ": 1.0, "hole_masses_by_direction_mₑ": {"in the ab plane": 0.73, "along c": 4.2}, "hole_density_of_states_mass_mₑ": 3.1, "effective_density_of_valence_states_at_300_K_per_cm3": 1.4e+20, "distance_to_the_next_valence_band_of_its_spin_eV": 0.12}, "ground_state": {"method": "r²SCAN", "program": "dft", "energy_above_hull_meV_per_atom": 12, "magnetic_order": "antiferromagnetic"}, "notes_on_the_results": {"notes": ["HSE06 puts a band edge in another valley, so the masses may differ from these.", "The gap of these bands, 0.51 eV, is well under HSE06's, 1.23, but HSE06 can overstate the gaps of such compounds, so either may be the nearer.", "The real crystal may be a metal, without these band edges.", "The magnetic cell is twice as large as the crystal's primitive cell. That folds the bands, so the next band can be the same one, brought from another wavevector.", "The remaining notes are on the crystal's structure and ground state.", "Another structure of this formula, one from the Materials Project in space group I-4, lies 10 meV per atom below the crystal.", "Without a U, the gap in r²SCAN of a compound with moments on an open d shell can be several times too narrow."]}, "run_times": {"this_property": ["r²SCAN single point with band energies, 7 runs (16 atoms, 120 k-points, spin-polarised): from 29 s (bands at 2 k-points) to 4.3 min (bands at 320 k-points) on 16 vCPUs (Intel Xeon), summing to 19 min.", "BoltzTraP2, band interpolation and Boltzmann transport (16 atoms, 12 bands, 794 irreducible k-points): 25 s on 4 vCPUs (AMD EPYC).", "Together these used 5.1 vCPU-hours."]}}